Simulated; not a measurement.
{"formula": "ZrTe5", "space_group": "Cmcm", "property": "Seebeck coefficient against doping and temperature", "of": {"carriers": "holes"}, "method": {"name": "Boltzmann equation at a constant relaxation time, on r²SCAN's bands with spin–orbit coupling and without rVV10", "program": "The DFT code and BoltzTraP2 26.3.1", "known_error": "In our tests on six undoped semimetals at 300 K, it had the wrong sign in four, and missed the measured coefficients by 9 to 177 μV/K. In later tests with the DFT code on ScAs and WSi₂, whose bands overlap by over 1 eV, it had the right signs, and missed their small coefficients by up to 7 μV/K. In our tests on 18 doped crystals with gaps under 1 eV in r²SCAN, it missed 76 measured coefficients by 24 μV/K in the median, and nine in ten by under 100."}, "notes": ["BoltzTraP2 interpolated the bands from 635 k-points that symmetry leaves distinct, and misses further points near the edges by about 5 meV.", "Each mass is that of one parabolic band with as many holes and the same conductivity or Seebeck coefficient. Those are of the holes alone, and count the undoped crystal's own among them.", "While one sign of carrier conducts, the coefficient depends on how the relaxation time changes with energy, and not on its length. The second set of values has scattering in proportion to the density of states, which in doped crystals missed measurements by more, nearly always falling short, and sometimes had the wrong sign.", "Doping only moves the Fermi level in the static crystal's bands, which is crude at 10²¹ per cm³. Phonon drag and polarons are left out, and whether the crystal can be so doped or so heated isn't calculated."], "caution": "Some of these results are doubtful; see the notes after them.", "values": {"net_doping_per_cm3": [1e+18, 1e+19, 1e+20, 1e+21], "seebeck_coefficient_microvolt_per_K": {"300 K": [-36, 119, 83, null], "600 K": [-48, -8, 128, null], "900 K": [-29, -16, 85, 55]}, "seebeck_coefficient_with_scattering_by_density_of_states_microvolt_per_K": {"300 K": [29, 25, 46, null], "600 K": [43, 49, 67, null], "900 K": [60, 62, 71, 6]}, "seebeck_coefficient_by_axis_microvolt_per_K": {"a": {"300 K": [-29, 118, 86, null], "600 K": [-21, 17, 131, null], "900 K": [5, 16, 98, 41]}, "b": {"300 K": [-108, 46, 85, null], "600 K": [-212, -181, 70, null], "900 K": [-196, -188, -65, 98]}, "c": {"300 K": [-51, 123, 78, null], "600 K": [-95, -52, 121, null], "900 K": [-81, -67, 61, 75]}}, "conductivity_over_relaxation_time_1e18_per_ohm_m_s": {"300 K": [1.7, 2.4, 16, null], "600 K": [7.9, 7.9, 16, null], "900 K": [18, 18, 22, 100]}, "conductivity_over_relaxation_time_by_axis_1e18_per_ohm_m_s": {"a": {"300 K": [3.6, 4.9, 32, null], "600 K": [15, 15, 34, null], "900 K": [34, 34, 44, 180]}, "b": {"300 K": [0.052, 0.059, 0.24, null], "600 K": [0.24, 0.22, 0.26, null], "900 K": [0.54, 0.52, 0.42, 1.6]}, "c": {"300 K": [1.6, 2.2, 15, null], "600 K": [8.2, 8.0, 15, null], "900 K": [20, 20, 22, 120]}}, "undoped_seebeck_coefficient_microvolt_per_K": {"300 K": -64, "600 K": -53, "900 K": -30}, "undoped_seebeck_coefficient_with_scattering_by_density_of_states_microvolt_per_K": {"300 K": 28, "600 K": 43, "900 K": 60}, "undoped_seebeck_coefficient_by_axis_microvolt_per_K": {"a": {"300 K": -55, "600 K": -25, "900 K": 3}, "b": {"300 K": -133, "600 K": -215, "900 K": -197}, "c": {"300 K": -81, "600 K": -100, "900 K": -83}}, "undoped_conductivity_over_relaxation_time_1e18_per_ohm_m_s": {"300 K": 1.7, "600 K": 7.9, "900 K": 18}, "undoped_conductivity_over_relaxation_time_by_axis_1e18_per_ohm_m_s": {"a": {"300 K": 3.6, "600 K": 15, "900 K": 34}, "b": {"300 K": 0.053, "600 K": 0.24, "900 K": 0.54}, "c": {"300 K": 1.6, "600 K": 8.2, "900 K": 20}}, "undoped_carriers_of_each_sign_per_cm3": {"300 K": 3.7e+18, "600 K": 2.4e+19, "900 K": 6.6e+19}, "fermi_level_below_the_valence_band_top_eV": {"300 K": [0.02, 0.06, 0.17, null], "600 K": [0.05, 0.06, 0.15, null], "900 K": [0.07, 0.08, 0.14, 0.49]}, "conductivity_mass_in_electron_masses": {"300 K": [0.12, 0.14, 0.18, null], "600 K": [0.17, 0.17, 0.18, null], "900 K": [0.19, 0.19, 0.19, 0.28]}, "seebeck_mass_in_electron_masses": {"300 K": [0.31, 0.41, 0.63, null], "600 K": [0.58, 0.59, 0.66, null], "900 K": [0.65, 0.65, 0.67, 0.62]}, "highest_power_factor_over_relaxation_time_1e10_W_per_m_K2_s": {"300 K": 13, "600 K": 35, "900 K": 49}, "doping_at_that_power_factor_per_cm3": {"300 K": 3e+20, "600 K": 2e+20, "900 K": 4e+20}, "seebeck_coefficient_at_that_power_factor_microvolt_per_K": {"300 K": 58, "600 K": 102, "900 K": 99}, "with_a_coefficient_of_at_least_100_microvolt_per_K": {"highest_power_factor_over_relaxation_time_1e10_W_per_m_K2_s": {"300 K": 11, "900 K": 49}, "doping_at_that_power_factor_per_cm3": {"300 K": 7e+19, "900 K": 4e+20}, "seebeck_coefficient_at_that_power_factor_microvolt_per_K": {"300 K": 100, "900 K": 101}}, "gap_of_these_bands_eV": 0.01}, "structure": {"cell": {"a": 4.022, "b": 14.792, "c": 13.675}, "sites": [["Zr", "4c", 0, 0.1821, 0.25], ["Te", "4c", 0, 0.8324, 0.25], ["Te", "8f", 0, 0.2888, 0.0656], ["Te", "8f", 0, 0.4319, 0.6493]], "relaxed_in": "r²SCAN+rVV10", "starting_structure": "a calculated one from the Materials Project"}, "ground_state": {"method": "r²SCAN+rVV10", "program": "dft", "energy_above_hull_meV_per_atom": 0, "magnetic_order": "none"}, "notes_on_the_results": {"notes": ["The undoped crystal's own electrons and holes change the coefficient by 10 μV/K or more up to 10¹⁹ per cm³ at 300 K, up to 10²⁰ at 600 K and up to 10²⁰ at 900 K, and the second set's often at heavier doping and lower temperature too. Those values, of which some even have their sign reversed, hang on the gap, and on giving electrons and holes the same relaxation time. r²SCAN usually makes a gap too narrow. HSE06 gives these bands a gap of 0.07 eV.", "The bands have a gap of 0.01 eV, against a gap or overlap of under 0.05 eV without spin–orbit coupling. A narrow gap or an overlap can change much with the method, and these results with it.", "Within 0.3 eV of their top, the valence bands have maxima at Γ (one valley).", "If the real crystal has a gap, even HSE06 may leave it too narrow or closed, since the structure was relaxed without one, which can move the bonds that set it.", "The undoped values hang on the gap, and the coefficient above all on the assumption that electrons and holes have the same relaxation time. At 300, 600 and 900 K the two sets disagree even in its sign, so the bands alone don't settle it.", "A null Seebeck coefficient at one doping is where the Fermi level would lie over 0.5 eV beyond the gap, which wasn't calculated.", "The values without an axis are for grains of all orientations side by side. It can conduct under 5% as well along b as it does at best, so the coefficient there is of little use, and a few carriers of the other sign can set it.", "The highest power factor is sought among the dopings of 10¹⁷ to 10²¹ per cm³ that give the coefficient the carriers' own sign, and leave the Fermi level within 0.5 eV of the gap. At 300 and 900 K its coefficient is under 100 μV/K in size, so the carriers' own conduction of heat would leave a poor thermoelectric.", "The remaining notes are on the crystal's structure and ground state.", "The ground state's bands, in r²SCAN+rVV10, touch or overlap only slightly, and that functional can close a real gap."]}, "run_times": {"this_property": ["r²SCAN single point, 2 runs (12 atoms): 10 s (24 k-points) and 19 s (96 k-points) on 4 vCPUs (AMD EPYC).", "r²SCAN single point with band energies, 3 runs (12 atoms, 80 k-points): from 9 s (bands at 48 k-points) to 13 s (bands at 85 k-points) on 16 vCPUs (AMD EPYC), summing to 32 s.", "r²SCAN+SOC single point with band energies, 6 runs (12 atoms, 81 k-points): from 31 s (bands at 28 k-points) to 2.5 min (bands at 119 k-points) on 16 vCPUs (AMD EPYC), summing to 8.3 min.", "BoltzTraP2, band interpolation and Boltzmann transport (12 atoms, 10 bands, 635 irreducible k-points): 12 s on 4 vCPUs (AMD EPYC).", "BoltzTraP2, band interpolation and search for valleys (12 atoms, 10 bands, 635 irreducible k-points): 9 s on 4 vCPUs (AMD EPYC).", "Together these used 2.4 vCPU-hours."]}}